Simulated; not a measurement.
{"formula": "CsI", "space_group": "Pm-3m", "property": "lattice thermal conductivity", "of": {"temperature_K": 300}, "method": {"name": "the phonons' Boltzmann equation with three-phonon, four-phonon and isotope scattering, and wave-like tunnelling between branches, on forces from r²SCAN+rVV10", "program": "The DFT code, phono3py 4.13 and FourPhonon 1.3, with our own scripts for the force constants", "known_error": "In our test of r²SCAN near 300 K on 44 crystals that are bonded in three dimensions, it lay typically 13% above single crystals' measured values and 50% above polycrystals', and one in ten was off by a factor of 2."}, "notes": ["The conductivity is a mean over directions, for the perfect lattice as it is at 0 K, whether or not that survives to this temperature.", "The force constants were fitted to the forces in 72 randomly displaced supercells, with Born charges found by perturbation theory with r²SCAN.", "The strongest bonds set the cubic forces' share, which says little of a loosely held atom.", "The carriers' medians are weighted by the heat that each mode carries, and that of the free path needn't be the product of the other two. These medians follow whichever modes still carry the heat, so more scattering can raise them.", "Branches are counted from the lowest at each wavevector.", "The phonons' mesh has 9,261 wavevectors, and a listed mode's share of the heat is that of all its equivalent wavevectors together. The modes nearest Γ also stand for the longer waves that the mesh misses, so their shares, and those of the lowest frequencies, depend on the mesh. The four-phonon rates are sampled at random, so the lifetime and share of a mode that is scattered mostly that way can be far off.", "Tunnelling between branches is in the conductivity, and is left out of the shares of the heat and of the medians.", "Wavevectors q are in the reciprocal axes of the conventional cell.", "The values leave out spin–orbit coupling.", "The remaining notes are on the crystal's structure and ground state.", "The gap of a halide in r²SCAN+rVV10 is typically 25 to 35% too narrow, by our tests.", "With spin–orbit coupling a gap in r²SCAN+rVV10 is usually too narrow, so it needn't be nearer the real one than the gap without."], "caution": "The crystal's structure or ground state is in some doubt; see the notes after the results.", "structure": {"cell": {"a": 4.536}, "sites": [["Cs", "1a", 0, 0, 0], ["I", "1b", 0.5, 0.5, 0.5]], "relaxed_in": "r²SCAN+rVV10", "starting_structure": "a measured one from the Crystallography Open Database"}, "values": {"conductivity_W_per_m_K": 1.1, "isotopically_pure_conductivity_W_per_m_K": 1.1, "conductivity_in_100_nm_grains_W_per_m_K": 0.88, "frequency_below_which_heat_is_carried_in_100_nm_grains_cm-1": {"50%": 43, "90%": 63}, "percent_of_heat_by_the_lowest_three_branches_in_100_nm_grains": 75, "lattice_thermal_diffusivity_mm2_per_s": 1.3, "isochoric_heat_capacity_MJ_per_m3_K": 0.88, "heat_carriers": {"median_free_path_nm": 7.0, "median_speed_km_per_s": 1.2, "median_lifetime_ps": 5.4, "percent_of_heat_capacity_that_carries_half_the_heat": 6.9}, "frequency_below_which_heat_is_carried_cm-1": {"50%": 40, "90%": 60}, "percent_of_heat_by_frequency_cm-1": {"0 to 10": 16, "10 to 20": 11, "20 to 30": 9, "30 to 40": 16, "40 to 50": 21, "50 to 60": 18, "60 to 70": 7, "over 70": 3}, "percent_of_heat_by_branch": {"1": 18, "2": 26, "3": 34, "4": 11, "5": 7, "6": 3}, "modes_that_carry_the_most_heat": [{"branch": 2, "at": "q = (1/21, 1/21, 0)", "equivalent_wavevectors": 12, "frequency_cm-1": 7, "speed_km_per_s": 1.4, "lifetime_ps": 430, "percent_of_heat": 7.0}, {"branch": 3, "at": "q = (1/21, 0, 0)", "equivalent_wavevectors": 6, "frequency_cm-1": 8, "speed_km_per_s": 2.4, "lifetime_ps": 230, "percent_of_heat": 6.4}, {"branch": 3, "at": "q = (1/21, 1/21, 0)", "equivalent_wavevectors": 12, "frequency_cm-1": 12, "speed_km_per_s": 2.4, "lifetime_ps": 35, "percent_of_heat": 1.6}, {"branch": 2, "at": "q = (2/21, 2/21, 0)", "equivalent_wavevectors": 12, "frequency_cm-1": 14, "speed_km_per_s": 1.3, "lifetime_ps": 130, "percent_of_heat": 1.4}, {"branch": 3, "at": "q = (2/21, 0, 0)", "equivalent_wavevectors": 6, "frequency_cm-1": 17, "speed_km_per_s": 2.3, "lifetime_ps": 54, "percent_of_heat": 1.0}, {"branch": 3, "at": "q = (2/21, 1/21, 0)", "equivalent_wavevectors": 24, "frequency_cm-1": 18, "speed_km_per_s": 2.3, "lifetime_ps": 12, "percent_of_heat": 0.8}, {"branch": 2, "at": "q = (2/21, 1/21, 0)", "equivalent_wavevectors": 24, "frequency_cm-1": 11, "speed_km_per_s": 1.4, "lifetime_ps": 35, "percent_of_heat": 0.8}, {"branch": 2, "at": "q = (2/21, 2/21, 1/21)", "equivalent_wavevectors": 24, "frequency_cm-1": 14, "speed_km_per_s": 1.3, "lifetime_ps": 35, "percent_of_heat": 0.7}], "heat_capacity_weighted_anharmonic_linewidth_percent_of_frequency": 3.8, "that_linewidth_without_four_phonon_scattering_percent": 2.2, "cubic_forces_at_classical_thermal_displacements_percent_of_harmonic": 29, "four_phonon_percent_of_heat_carrying_phonons_scattering": 38, "tunnelling_percent_of_conductivity": 3}, "measured": ["The measured thermal conductivity of the lattice is 1.1 W/(m K), at room temperature (quoted by Knoop, thesis, 2022).", "Defects scatter too, so a real sample's value tends to lie below a perfect crystal's.", "Measured: thermal conductivity 1.13 W/(m K) (CsCl type, single crystal).", "Measured: thermal conductivity 0.0105 W/(cm K), or 1.05 W/(m K) (296 K, comparative).", "Measured: thermal conductivity 1.1 W/(m K) (300 K)."], "ground_state": {"method": "r²SCAN+rVV10", "program": "dft", "energy_above_hull_meV_per_atom": 0, "magnetic_order": "none"}, "notes_on_the_results": {"notes": ["The conductivity would be 125% higher without four-phonon scattering, and 7% lower in the relaxation-time approximation. The rise without four-phonon scattering is more than those collisions' share suggests, partly since it rests on modes with little other scattering, which are sampled coarsely.", "Our own correction for the longest sound waves, which phono3py's mesh samples poorly, gives 6% of the conductivity.", "The grains' walls are taken to scatter every phonon. The conductivity in grains includes 0.04 W/(m K) of tunnelling, which was calculated again with the walls' scattering added to the modes' widths.", "Tunnelling isn't calculated again for the mean values without four-phonon scattering and with one isotope of each element, but is held at 0.04 W/(m K).", "By the fitted force constants, the lowest optical mode at Γ is 65 cm⁻¹, with 51% of its kinetic energy on I and 49% on Cs; and the lowest mode of the waves that double the cell, at M, is 41 cm⁻¹, with 100% of its kinetic energy on Cs. A mode can be low because its atoms are heavy, so these shares needn't show which atom is held most loosely.", "A separate calculation of its harmonic spectrum, by frozen waves, found no imaginary mode at its own wavevectors.", "The remaining notes are on the crystal's structure and ground state.", "Only estimates put some other structures of this formula higher, so one may still be lower. They rest partly on stored DFT results in the DFT code's r²SCAN, shifted by a fit to the scale of the DFT code's r²SCAN+rVV10, and partly on a structure that a learned potential relaxed, and DFT didn't."]}, "run_times": {"this_property": ["Drawing of randomly displaced supercells: 1 s on 4 vCPUs (Intel Xeon).", "r²SCAN+rVV10 single point, 64 runs: from 9 s (18 atoms, 4 k-points) to 49 s (30 atoms, 4 k-points) on 4 vCPUs, summing to 26 min.", "r²SCAN+rVV10 single point, 12 runs: from 6 s (32 atoms, 4 k-points) to 23 s (30 atoms, 2×2×2 k-mesh) on 16 vCPUs, summing to 2.2 min.", "r²SCAN DFPT permittivity and Born charges with their ground state (2 atoms, 5×5×5 k-mesh, further k-points of its own for the field's response): 16 s on 4 vCPUs (Intel Xeon).", "phono3py and FourPhonon, phonon Boltzmann transport with three-phonon scattering and randomly sampled four-phonon processes, after a fit of force constants to given forces (2 atoms, 9,261 three-phonon q-points): 3.0 min on 16 vCPUs (Intel Xeon).", "Together these used 3.1 vCPU-hours."]}}